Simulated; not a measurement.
{"step": "Al(N(CH3)2)(dmap)* → Al(dmap)* + N(CH3)2*", "abbreviations": {"dmap": "1-dimethylamino-2-propoxide, C5H12NO"}, "face": "η₂-CuAl(001)", "about": "Part of a network of reactions for the thermal atomic layer deposition of CuAl on itself. The slab was cut from the crystal at rev-vdW-DF2's lattice (a = 12.064, b = 4.085, c = 6.914 Å), and is 11.3 Å thick, with its lowest 70% of atoms held and Al and Cu outermost. That cell is monoclinic, with β = 124.9°. In rev-vdW-DF2 it had the lowest surface energy of 43 endings of 6 low-index faces that aren't polar, each in its smallest cell, at chemical potentials midway between those of the film's equilibria with its two neighbouring solids. In rev-vdW-DF2's tests of this slab with Cl, CO and an adatom, a finer k-mesh than the energies' moved an energy of adsorption by up to 0.02 eV (1.6%), a wider cell (where the site was the same) by 0.01 eV (1.1%), and more held layers by 0.05 eV (3.6%), where the percentages are of those energies' mean size. The film is taken to be this form of the crystal, though it may grow in another, or be amorphous.", "method": "Plane-wave PAW DFT in our DFT code. rev-vdW-DF2 made the structures and vibrations, from starts that learned potentials proposed, and r²SCAN+rVV10, optB88-vdW and RPBE are single points on those structures. optB88-vdW is close kin to rev-vdW-DF2, so their agreement shows little, and RPBE has no dispersion, so it binds large fragments too weakly. A star marks what is adsorbed. Each fragment is alone in its cell on a clean face, where a film that grows is crowded and rough. Energies are electronic, with no zero-point energy unless they say so. The slab is Al72Cu66, with its lowest 96 atoms held, in a cell of 1.48 nm² by 30 Å, with a dipole correction. Its k-mesh is 2×2 shifted for structures and 3×3 shifted for energies, which are extrapolated from a Gaussian smearing of 0.2 eV. Each energy had a search for lower electronic states. rev-vdW-DF2's also tested for a magnet, and the other methods have spin only where it found one. Wavenumbers are with the slab held still, so by the reduced mass the stretch of a bond to one of its atoms is too low, by up to about half where that atom is much the lighter. Reactants and products are each at their lowest found, and apart, from runs that aren't among those timed here. Atoms count as bonded within 1.22 times the sum of their covalent radii plus 0.1 Å, and hollows of different stacking aren't told apart.", "search": "The learned potential PET-MAD began 18 scans and 40 guesses with the bonds half made, and refined the lowest, which it also tried at 24 other places. Another learned potential climbed from 32 copies of the lowest tops. DFT tried 3 of the lowest paths, and a lower one may exist. Moves between sites and conformers are taken to be faster than the step. One calculator jumped between all these structures, which is the likely cause of any warning on its trajectory's energy.", "known_errors": ["Against 15 barriers of small molecules on Ru, Rh, Ir and NiAl, derived from measurements (three are those of functionals that match molecular beams, one of them RPBE), the mean absolute error was 0.41 eV (46% of the mean size) in rev-vdW-DF2, 0.50 (55%) in r²SCAN+rVV10, 0.35 (39%) in optB88-vdW and 0.16 (18%) in RPBE. On average rev-vdW-DF2 put the 7 from the gas 0.56 eV (77%) too low, the 5 splittings on the surface 0.29 eV (31%) too low and the 3 recombinations 0.28 eV (22%) too high. In rev-vdW-DF2, 29 differences between them of over 0.2 eV (0.87 on average) were 58% off, and 86% had the right sign. So rev-vdW-DF2 missed our pass mark (0.2 eV and 25%, with differences under 50% off and 85% right in sign). RPBE met it. Trends between faces are barely tested. No measured case had a halogen, a precursor or a large ligand, or was on Mo or a silicide.", "In all 26 whole reactions that were checked against tabulated enthalpies (of metal halides, carbonyls and RuO₄), all four methods put the way from the gaseous precursor to the film too far uphill, by a mean 1.6 to 1.9 eV a molecule (47% to 57% of the mean size). Their spread doesn't show this error, and how it's shared among the steps is unknown.", "A random 162 steps were searched again on PET-MAD alone, about three times as hard and from another seed. In rev-vdW-DF2 its top was over 0.1 eV lower (about 14% of a typical barrier) in 24, and that much higher in 11. Only 10 of the lower ones were converged saddles that lead to the products, and those were at most 0.5 eV lower.", "As a test of the program alone, VASP made r²SCAN+rVV10 single points on the same structures for 1099 steps of smaller fragments without spin. Its barriers differed from our DFT code's by a mean 0.004 eV (0.6% of their mean size), and by at most 0.03."], "outcome": "The top is a saddle that was converged on DFT's forces, with a negative curvature along its mode. DFT relaxations from its two sides gave the structures before and after it. Those could stop at 0.05 eV/Å, so either may be a shelf and no true minimum.", "top_above_the_reactants_eV": {"rev-vdW-DF2": 1.19, "r²SCAN+rVV10": 1.37, "optB88-vdW": 1.2, "RPBE": 0.98, "range": "0.39 eV, 33% of their mean size (0.18 eV without RPBE)"}, "reaction_energy_eV": {"rev-vdW-DF2": 0.36, "r²SCAN+rVV10": 0.48, "optB88-vdW": 0.38, "RPBE": 0.12, "range": "0.36 eV, 107% of their mean size (0.12 eV without RPBE)", "signs": "agree"}, "rates": {"about": "By transition-state theory, at kT/h over the highest in free energy of the top and the two sides, with no tunnelling, diffusion or count of equivalent paths. Where two fragments meet, a constant is per site, and is to be multiplied by both coverages. The adsorbate's atoms vibrate harmonically on a rigid slab, with imaginary modes and those under 50 cm⁻¹ raised to that, which understates the entropy of what is loosely bound.", "°C": [200, 300, 400], "forward": {"rev-vdW-DF2_zero_point_change_to_the_top_eV": -0.07, "rev-vdW-DF2_prefactor_over_the_top_at_300_°C_per_s": "5.0e+13", "log10_rate_constant_per_s": {"rev-vdW-DF2": [1.7, 3.8, 5.4], "r²SCAN+rVV10": [-0.2, 2.3, 4.0], "optB88-vdW": [1.6, 3.8, 5.3], "RPBE": [4.0, 5.7, 7.0], "range": [4.2, 3.4, 3.0], "range_without_RPBE": [1.9, 1.5, 1.4]}}, "backward": {"rev-vdW-DF2_zero_point_change_to_the_top_eV": -0.05, "rev-vdW-DF2_prefactor_over_the_top_at_300_°C_per_s": "1.7e+13", "log10_rate_constant_per_s": {"rev-vdW-DF2": [4.8, 6.3, 7.4], "r²SCAN+rVV10": [4.2, 5.8, 6.9], "optB88-vdW": [5.0, 6.5, 7.5], "RPBE": [4.6, 6.1, 7.2], "range": [0.8, 0.7, 0.6], "range_without_RPBE": [0.8, 0.7, 0.6]}}}, "in_rev-vdW-DF2": {"apart": {"Al(N(CH3)2)(dmap)*": "Al to 3 Al; O to 1 Al; N to 1 Al", "Al(dmap)*": "Al to 3 Al and 2 Cu; O to 1 Al", "N(CH3)2*": "N to 2 Al"}, "along_the_path": {"before": {"eV_against_the_top_on_the_structures_mesh": -1.12, "parting_Al1–N25_Å": 1.97, "bonded": "Al to 3 Al; O to 1 Al; N to 1 Al"}, "top": {"eV_against_the_top_on_the_structures_mesh": 0.0, "parting_Al1–N25_Å": 3.21, "bonded": "Al to 2 Al and 1 Cu; O to 1 Al; N to 1 Al"}, "after": {"eV_against_the_top_on_the_structures_mesh": -0.44, "parting_Al1–N25_Å": 4.56, "bonded": "Al to 3 Al and 2 Cu; O to 1 Al; N to 1 Al"}}, "at_the_top": {"bonds_to_the_slab_Å": {"Al1–Al(s)": [2.43, 3.0], "Al1–Cu(s)": [2.97], "O8–Al(s)": [1.91], "N25–Al(s)": [1.9]}, "own_bonds_Å": {"C2–C6": 1.52, "Al1–O8": 1.84, "C6–O8": 1.45, "C6–C9": 1.53, "Al1–N12": 2.1, "C9–N12": 1.49, "N12–C13": 1.48, "N12–C17": 1.49, "C21–N25": 1.46, "N25–C26": 1.45}, "bader_charge_e": -0.97, "bader_charges_e": {"Al1": 0.87, "C2": 0.01, "C6": 0.47, "O8": -1.45, "C9": 0.29, "N12": -1.13, "C13": 0.29, "C17": 0.27, "C21": 0.33, "N25": -1.33, "C26": 0.33}, "work_function_eV": {"clean": 4.1, "with_it": 2.69}, "d_band_centre_of_the_bonded_atoms_when_clean_eV": -3.42, "largest_move_of_a_slab_atom_Å": 0.43, "wavenumbers_cm-1": "117i 51 55 74 77 87 103 104 145 156 175 183 200 236 238 242 248 255 263 288 291 304 358 408 427 476 484 490 537 626 814 839 903 918 921 983 999 1037 1044 1068 1070 1079 1111 1113 1135 1163 1172 1203 1229 1260 1289 1318 1351 1359 1376 1391 1397 1409 1414 1418 1424 1425 1427 1433 1440 1442 1447 1448 1454 2805 2812 2834 2855 2880 2910 2923 2929 2931 2937 2945 2984 2998 3003 3009 3011 3031 3037", "structure_Å": "Al1 0.00 0.00 1.70; C2 2.38 2.84 3.47; H3 2.25 3.45 4.37; H4 2.77 3.49 2.67; H5 3.13 2.06 3.67; C6 1.06 2.23 3.05; H7 0.35 3.03 2.78; O8 1.22 1.36 1.90; C9 0.50 1.33 4.15; H10 0.18 1.92 5.03; H11 1.29 0.63 4.46; N12 -0.64 0.52 3.62; C13 -0.85 -0.71 4.42; H14 -1.65 -1.30 3.95; H15 0.07 -1.31 4.41; H16 -1.13 -0.46 5.45; C17 -1.89 1.32 3.61; H18 -2.68 0.75 3.09; H19 -2.20 1.55 4.64; H20 -1.75 2.25 3.05; C21 3.35 -1.40 3.07; H22 3.74 -0.48 2.61; H23 2.86 -1.13 4.03; H24 4.23 -2.03 3.34; N25 2.42 -2.06 2.18; C26 1.87 -3.26 2.81; H27 1.04 -3.66 2.20; H28 2.63 -4.06 2.95; H29 1.46 -3.03 3.81; Al(s) -0.56 -1.40 -0.21; Cu(s) -2.47 0.22 0.06; Al(s) 1.89 1.74 0.15; Al(s) 2.95 -2.13 0.36"}}, "notes": ["Whatever has over nine atoms other than H is in a wider cell than the rest. Each energy is taken against its own cell's clean slab."], "run_times": ["a search for a fragment's poses with the learned potential PET-MAD (167 atoms): 1,313 s on 16 vCPUs (Intel Xeon).", "a search for a step's saddles with the learned potential PET-MAD (167 atoms): 3,566 s on 16 vCPUs (AMD EPYC).", "rev-vdW-DF2 search for a saddle and its ends in our DFT code, with the learned potential PET-MAD choosing the steps (167 atoms): 2,479 s on 16 vCPUs (AMD EPYC).", "rev-vdW-DF2 relaxation of a slab in our DFT code (138 atoms): 83 s on 16 vCPUs (AMD EPYC).", "rev-vdW-DF2 single point on a slab in our DFT code, with a search for lower electronic states, 2 runs (138 atoms): 58 to 892 s each on 16 vCPUs (AMD EPYC, Intel Xeon).", "r²SCAN+rVV10 single point on a slab in our DFT code, with a search for lower electronic states, 2 runs (138 to 167 atoms): 311 to 470 s each on 16 vCPUs (AMD EPYC, Intel Xeon).", "optB88-vdW single point on a slab in our DFT code, with a search for lower electronic states, 2 runs (138 to 167 atoms): 238 to 376 s each on 16 vCPUs (Intel Xeon).", "RPBE single point on a slab in our DFT code, with a search for lower electronic states, 2 runs (138 to 167 atoms): 113 to 166 s each on 16 vCPUs (AMD EPYC, Intel Xeon).", "searches for saddles and their ends with a learned potential, and not DFT (167 atoms): 37 s on one shared H100.", "a run of our DFT code that needed more memory (167 atoms): 767 s on 16 vCPUs (AMD EPYC).", "rev-vdW-DF2 single point on a slab in our DFT code, with a search for lower electronic states (167 atoms): 678 s on 32 vCPUs (Intel Xeon).", "rev-vdW-DF2 force constants of an adsorbate by finite differences in our DFT code, 5 runs (167 atoms): 1,721 to 2,993 s each on 16 vCPUs (AMD EPYC, Intel Xeon)."]}